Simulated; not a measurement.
{"formula": "Li3V5O8", "space_group": "C2/m", "property": "a calculation that gave no result", "of": {"calculation": "magnetocrystalline anisotropy", "settings": {"functional": "r2SCAN", "self-consistent": false}}, "method": {"name": "magnetocrystalline anisotropy, for the crystal as relaxed in r²SCAN+U (U = 1 eV on V)", "program": "dft"}, "notes": ["The remaining notes are on the crystal's structure and ground state.", "In our tests on oxides, the gap in r²SCAN with a U missed measured ones by 0.5 eV on average, and was about as often too wide as too narrow.", "r²SCAN+U can choose the wrong magnetic order, or give one to a crystal that really has none.", "With a U, an order of the d orbitals can distort a crystal far more than it really does."], "caution": "The crystal's structure or ground state is in some doubt; see the notes after the results.", "structure": {"cell": {"a": 10.239, "b": 5.868, "c": 5.939, "beta": 124.48}, "sites": [["Li", "2a", 0, 0, 0], ["Li", "4e", 0.25, 0.25, 0], ["V", "2b", 0, 0.5, 0], ["V", "2c", 0, 0, 0.5], ["V", "2d", 0, 0.5, 0.5], ["V", "4f", 0.25, 0.25, 0.5], ["O", "4i", 0.2509, 0, 0.7363], ["O", "4i", 0.2525, 0, 0.2667], ["O", "8j", 0.0043, 0.2548, 0.2606]], "relaxed_in": "r²SCAN+U (U = 1 eV on V)", "starting_structure": "a calculated one from the Materials Project"}, "ground_state": {"method": "r²SCAN+U", "program": "dft", "energy_above_hull_meV_per_atom": 6, "magnetic_order": "ferrimagnetic", "kind_of_order_is_decided_in_this_method": false}, "notes_on_the_results": {"notes": ["The anisotropy is not settled, since the spins' response to spin–orbit coupling comes out unstable. An unstable response may be the method's fault, or the calculated collinear order may be no minimum.", "The remaining notes are on the crystal's structure and ground state.", "The crystal's structure is within 0.1 Å of space group R-3m.", "The crystal's relaxation began in space group R-3m with 16 atoms in the primitive cell, and didn't keep that symmetry.", "The magnetic order is undecided, since the lowest states are too close to rank with confidence."]}, "run_times": {"this_calculation": ["r²SCAN single point with force-theorem magnetic anisotropy, stopped by an error, 3 runs (16 atoms, 5×5×5 k-mesh, spin-polarised): 21 to 53 s each on 16 vCPUs, summing to 1.7 min."]}}